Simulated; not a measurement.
{"formula": "CoPt5", "space_group": "Cmmm", "property": "plasma frequency and Fermi velocity", "method": {"name": "r²SCAN", "program": "The DFT code and BoltzTraP2 26.3.1", "known_error": "In our tests on 28 metals, its plasma frequencies missed the measured ones by 13% in the median and were mostly too high, most of all in the magnets Fe and FeSn, at 1.7 and 2.6 times the measured."}, "notes": ["BoltzTraP2 interpolated the bands from 2508 irreducible k-points. The sums over the Fermi surface are at 300 K, without spin–orbit coupling. The plasma frequency is Drude's, unscreened. All electrons are taken to have one mean free path λ, which isn't calculated. Correlations that make electrons heavier are left out.", "These are the figures of the magnetic order that is given, and can change much with that order.", "The remaining notes are on the crystal's structure and ground state.", "r²SCAN can give a metal moments that are too large, or that the real one lacks, and can choose the wrong order."], "values": {"plasma_frequency_eV": 5.61, "rms_fermi_velocity_1e5_m_per_s": 4.22, "resistivity_times_mean_free_path_1e-16_ohm_m2": 7.81, "lowest_plasma_frequency_eV": 4.95, "highest_plasma_frequency_eV": 6.06, "resistivity_times_mean_free_path_along_best_axis_1e-16_ohm_m2": 6.87, "resistivity_times_mean_free_path_along_worst_axis_1e-16_ohm_m2": 9.61, "spin_polarisation_of_current_percent": -3}, "structure": {"cell": {"a": 3.873, "b": 11.729, "c": 3.903}, "sites": [["Co", "2a", 0, 0, 0], ["Pt", "2c", 0.5, 0, 0.5], ["Pt", "4i", 0, 0.3399, 0], ["Pt", "4j", 0, 0.1651, 0.5]], "relaxed_in": "r²SCAN", "starting_structure": "a calculated one from the Alexandria database"}, "ground_state": {"method": "r²SCAN", "program": "dft", "energy_above_hull_meV_per_atom": 0, "magnetic_order": "ferromagnetic"}, "notes_on_the_results": {"notes": ["The plasma frequency is 6.06 eV along a, 5.75 along c and 4.95 along b, with a root mean square of 5.61.", "The resistivity times λ is 6.87 × 10⁻¹⁶ Ω m² along a, 7.44 along c and 9.61 along b, with a harmonic mean of 7.81.", "The mean plasma frequency is 3.90 eV for the majority spin and 4.03 eV for the minority spin, which add in squares. In these sums the two spins have 0.50 and 0.50 states per eV and atom, with root-mean-square velocities of 4.16 and 4.27 × 10⁵ m/s. With one relaxation time, the current's spin polarisation is 3%, in favour of the minority spin."]}, "run_times": {"this_property": ["r²SCAN single point with band energies, 11 runs (6 atoms, 1,280 k-points, spin-polarised): from 20 s (bands at 149 k-points) to 33 s (bands at 627 k-points) on 16 vCPUs (AMD EPYC), summing to 4.9 min.", "BoltzTraP2, band interpolation and Boltzmann transport, 4 runs (6 atoms, 15 bands): from 10 s (149 irreducible k-points) to 39 s (2,508 irreducible k-points) on 4 vCPUs (AMD EPYC), summing to 75 s.", "Together these used 84 vCPU-minutes."]}}